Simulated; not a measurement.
{"material": "amorphous Ge₀.₉Tb₀.₁O₁.₉₅ on GaN", "family": "amorphous insulators on GaN and silicon carbide", "design": {"channel": "GaN", "host": "Ge", "guest": "Tb", "share": 0.1, "nitrogen": 0}, "what": "one periodic stack of amorphous Ge₀.₉Tb₀.₁O₁.₉₅ and GaN(0001), with two interfaces", "formula": "Ga120Tb4Ge36H18N120O87", "method": "Quenched from the melt with the learned potential PET-MAD, and partly relaxed in r²SCAN (our DFT code) with the channel's inner planes held. The barriers use this stack's line-up, HSE06 edges for the channel, and dielectric-dependent PBE0 edges for the vibrating glass. The channel is two mirrored halves, whose backs are capped with hydrogen and face each other across a gap.", "check_against_measurements": {"summary": "Barriers for holes were compared with 18 photoemission values from three groups, mostly of simple oxides on GaN. A change of insulator within one group's values was 0.63 eV off, against 1.03 eV for predicting no change, but among the metal oxides alone it was hardly better than predicting no change. Barriers for electrons failed the same check (1.6 eV off, no better than no change), and oxynitrides, the interface's own dipole and the other properties are unchecked.", "properties": {"barrier for holes": {"bar": "missed, with an error in a change of 0.63 eV, where 0.5 was allowed and predicting no change gives 1.03", "least_change_taken_as_resolved": "0.65 eV"}}, "failed": {"barrier for electrons": "an error in a change of 1.63 eV, against a bar of 0.50 and 1.60 for predicting no change"}}, "known_limit": "Against 12 measured cases on GaN and SiC, ten of this method's conduction edges were within about 0.8 eV, as often high as low. MgO's was about 3 eV too low, and that of an oxide of Al and Ti 1.5 eV too high. So a change in the barrier for electrons between insulators was no better than predicting none. Where our DFT code holds a lanthanide's 4f shell in the core, it uses pslibrary's PAW files with an added f projector. That projector was set by agreement with VASP, so a repeat in VASP isn't wholly independent.", "caveats": ["The learned potential treated Tb as Y. DFT has Tb with its 4f shell in the core, so the edges leave out any 4f levels.", "By our own rule, a cell is partly crystallised if its cations' strongest Bragg peak is over half a perfect crystal's. Glassy ones have 0.15 to 0.4 of it, and some lie between.", "The hybrid's gaps of these glasses can miss those of real films by about 2 eV either way. Silica's is 9.9 eV against a measured 8.9 (Afanas'ev and Stesmans, 2000), and MgO's barriers on GaN are 2.3 eV for holes and 0.1 for electrons, against a measured 1.2 and 2.8 (Supardan and colleagues, 2019)."], "quench_ps": 13.8, "partly_crystallised": false, "strongest_bragg_peak_of_the_cations": 0.182, "barriers_ev": {"electrons": 1.731, "holes": 1.586}, "r2scan_gap_at_one_k_point_ev": 2.128, "largest_force_left_ev_angstrom": 0.1, "structure_from_learned_potential": {"lattice_angstrom": [[9.567, 5.524, 0.0], [-9.567, 5.524, 0.0], [0.0, 0.0, 48.033]], "sites_fractional": [["Ga", 0.0016, 0.5072, 0.5821], ["Ga", 0.1733, 0.8361, 0.5833], ["Ga", 0.9966, 0.9965, 0.585], ["Ga", 0.1704, 0.3282, 0.5876], ["Ga", 0.3341, 0.6665, 0.5823], ["Ga", 0.3318, 0.1646, 0.5836], ["Ga", 0.5022, 0.5061, 0.5846], ["Ga", 0.6682, 0.8361, 0.5827], ["Ga", 0.5042, 0.0032, 0.5824], ["Ga", 0.6714, 0.3353, 0.5826], ["Ga", 0.8348, 0.6688, 0.5811], ["Ga", 0.8399, 0.1718, 0.5848], ["N", 0.1713, 0.6697, 0.5694], ["N", 0.3378, 0.0045, 0.5694], ["N", 0.1641, 0.1623, 0.5712], ["N", 0.3309, 0.4957, 0.5712], ["N", 0.5022, 0.8348, 0.5702], ["N", 0.5013, 0.3354, 0.5726], ["N", 0.6677, 0.6695, 0.5696], ["N", 0.8341, 0.0021, 0.5707], ["N", 0.6732, 0.1707, 0.5704], ["N", 0.8315, 0.5008, 0.5688], ["N", 0.0044, 0.8341, 0.5707], ["N", 0.0086, 0.3401, 0.5724], ["Ga", 0.1674, 0.6674, 0.5294], ["Ga", 0.3337, 0.0007, 0.5295], ["Ga", 0.1659, 0.1662, 0.5305], ["Ga", 0.332, 0.4982, 0.5305], ["Ga", 0.5004, 0.8336, 0.5296], ["Ga", 0.5001, 0.3337, 0.5306], ["Ga", 0.6662, 0.6668, 0.5295], ["Ga", 0.8337, 0.0004, 0.5302], ["Ga", 0.6681, 0.1672, 0.5299], ["Ga", 0.833, 0.4999, 0.5289], ["Ga", 0.0013, 0.8342, 0.53], ["Ga", 0.002, 0.3341, 0.5309], ["N", 0.0, 0.5, 0.5167], ["N", 0.1667, 0.8333, 0.5167], ["N", 0.0, 0.0, 0.5167], ["N", 0.1667, 0.3333, 0.5167], ["N", 0.3333, 0.6667, 0.5167], ["N", 0.3333, 0.1667, 0.5167], ["N", 0.5, 0.5, 0.5167], ["N", 0.6667, 0.8333, 0.5167], ["N", 0.5, 0.0, 0.5167], ["N", 0.6667, 0.3333, 0.5167], ["N", 0.8333, 0.6667, 0.5167], ["N", 0.8333, 0.1667, 0.5167], ["Ga", 0.0, 0.5, 0.476], ["Ga", 0.1667, 0.8333, 0.476], ["Ga", 0.0, 0.0, 0.476], ["Ga", 0.1667, 0.3333, 0.476], ["Ga", 0.3333, 0.6667, 0.476], ["Ga", 0.3333, 0.1667, 0.476], ["Ga", 0.5, 0.5, 0.476], ["Ga", 0.6667, 0.8333, 0.476], ["Ga", 0.5, 0.0, 0.476], ["Ga", 0.6667, 0.3333, 0.476], ["Ga", 0.8333, 0.6667, 0.476], ["Ga", 0.8333, 0.1667, 0.476], ["N", 0.1667, 0.6667, 0.4627], ["N", 0.3333, 1.0, 0.4627], ["N", 0.1667, 0.1667, 0.4627], ["N", 0.3333, 0.5, 0.4627], ["N", 0.5, 0.8333, 0.4627], ["N", 0.5, 0.3333, 0.4627], ["N", 0.6667, 0.6667, 0.4627], ["N", 0.8333, 1.0, 0.4627], ["N", 0.6667, 0.1667, 0.4627], ["N", 0.8333, 0.5, 0.4627], ["N", 0.0, 0.8333, 0.4627], ["N", 1.0, 0.3333, 0.4627], ["Ga", 0.1667, 0.6667, 0.4219], ["Ga", 0.3333, 1.0, 0.4219], ["Ga", 0.1667, 0.1667, 0.4219], ["Ga", 0.3333, 0.5, 0.4219], ["Ga", 0.5, 0.8333, 0.4219], ["Ga", 0.5, 0.3333, 0.4219], ["Ga", 0.6667, 0.6667, 0.4219], ["Ga", 0.8333, 1.0, 0.4219], ["Ga", 0.6667, 0.1667, 0.4219], ["Ga", 0.8333, 0.5, 0.4219], ["Ga", 0.0, 0.8333, 0.4219], ["Ga", 1.0, 0.3333, 0.4219], ["N", 0.0, 0.5, 0.4086], ["N", 0.1667, 0.8333, 0.4086], ["N", 0.0, 0.0, 0.4086], ["N", 0.1667, 0.3333, 0.4086], ["N", 0.3333, 0.6667, 0.4086], ["N", 0.3333, 0.1667, 0.4086], ["N", 0.5, 0.5, 0.4086], ["N", 0.6667, 0.8333, 0.4086], ["N", 0.5, 0.0, 0.4086], ["N", 0.6667, 0.3333, 0.4086], ["N", 0.8333, 0.6667, 0.4086], ["N", 0.8333, 0.1667, 0.4086], ["Ga", 0.0, 0.5, 0.3679], ["Ga", 0.1667, 0.8333, 0.3679], ["Ga", 0.0, 0.0, 0.3679], ["Ga", 0.1667, 0.3333, 0.3679], ["Ga", 0.3333, 0.6667, 0.3679], ["Ga", 0.3333, 0.1667, 0.3679], ["Ga", 0.5, 0.5, 0.3679], ["Ga", 0.6667, 0.8333, 0.3679], ["Ga", 0.5, 0.0, 0.3679], ["Ga", 0.6667, 0.3333, 0.3679], ["Ga", 0.8333, 0.6667, 0.3679], ["Ga", 0.8333, 0.1667, 0.3679], ["N", 0.1667, 0.6667, 0.3545], ["N", 0.3333, 1.0, 0.3545], ["N", 0.1667, 0.1667, 0.3545], ["N", 0.3333, 0.5, 0.3545], ["N", 0.5, 0.8333, 0.3545], ["N", 0.5, 0.3333, 0.3545], ["N", 0.6667, 0.6667, 0.3545], ["N", 0.8333, 1.0, 0.3545], ["N", 0.6667, 0.1667, 0.3545], ["N", 0.8333, 0.5, 0.3545], ["N", 0.0, 0.8333, 0.3545], ["N", 1.0, 0.3333, 0.3545], ["H", 0.3333, 1.0, 0.3333], ["H", 0.1667, 0.1667, 0.3333], ["H", 0.3333, 0.5, 0.3333], ["H", 0.5, 0.8333, 0.3333], ["H", 0.6667, 0.6667, 0.3333], ["H", 0.6667, 0.1667, 0.3333], ["H", 0.8333, 0.5, 0.3333], ["H", 0.0, 0.8333, 0.3333], ["H", 1.0, 0.3333, 0.3333], ["Ga", 0.009, 0.5041, 0.0017], ["Ga", 0.1715, 0.839, 0.0054], ["Ga", 0.0041, 0.0049, 0.0025], ["Ga", 0.1638, 0.3358, 0.9986], ["Ga", 0.3266, 0.6701, 0.9971], ["Ga", 0.3394, 0.1725, 0.9995], ["Ga", 0.5053, 0.5019, 0.9978], ["Ga", 0.6686, 0.8292, 0.0004], ["Ga", 0.5067, 0.9968, 0.9956], ["Ga", 0.6688, 0.3352, 1.0], ["Ga", 0.8354, 0.6699, 0.9999], ["Ga", 0.8348, 0.1661, 0.0025], ["N", 0.1695, 0.6744, 0.0156], ["N", 0.3427, 0.0039, 0.0118], ["N", 0.1714, 0.1732, 0.0129], ["N", 0.3343, 0.5035, 0.0101], ["N", 0.5032, 0.8329, 0.0123], ["N", 0.5034, 0.3361, 0.0135], ["N", 0.668, 0.6644, 0.0141], ["N", 0.8339, 0.999, 0.0142], ["N", 0.6666, 0.1654, 0.0131], ["N", 0.8395, 0.5036, 0.0123], ["N", 0.0051, 0.8389, 0.0143], ["N", 0.0002, 0.3324, 0.0145], ["Ga", 0.1678, 0.667, 0.0553], ["Ga", 0.3371, 0.0021, 0.0537], ["Ga", 0.168, 0.1685, 0.0539], ["Ga", 0.3342, 0.5012, 0.0524], ["Ga", 0.5004, 0.8339, 0.0529], ["Ga", 0.5008, 0.3344, 0.0537], ["Ga", 0.6661, 0.666, 0.054], ["Ga", 0.8323, 0.9993, 0.0546], ["Ga", 0.6657, 0.1659, 0.0536], ["Ga", 0.834, 0.5004, 0.0536], ["Ga", 0.9997, 0.8335, 0.055], ["Ga", 0.0004, 0.3329, 0.0546], ["N", 0.0, 0.5, 0.0674], ["N", 0.1667, 0.8333, 0.0674], ["N", 0.0, 0.0, 0.0674], ["N", 0.1667, 0.3333, 0.0674], ["N", 0.3333, 0.6667, 0.0674], ["N", 0.3333, 0.1667, 0.0674], ["N", 0.5, 0.5, 0.0674], ["N", 0.6667, 0.8333, 0.0674], ["N", 0.5, 0.0, 0.0674], ["N", 0.6667, 0.3333, 0.0674], ["N", 0.8333, 0.6667, 0.0674], ["N", 0.8333, 0.1667, 0.0674], ["Ga", 0.0, 0.5, 0.1081], ["Ga", 0.1667, 0.8333, 0.1081], ["Ga", 0.0, 0.0, 0.1081], ["Ga", 0.1667, 0.3333, 0.1081], ["Ga", 0.3333, 0.6667, 0.1081], ["Ga", 0.3333, 0.1667, 0.1081], ["Ga", 0.5, 0.5, 0.1081], ["Ga", 0.6667, 0.8333, 0.1081], ["Ga", 0.5, 0.0, 0.1081], ["Ga", 0.6667, 0.3333, 0.1081], ["Ga", 0.8333, 0.6667, 0.1081], ["Ga", 0.8333, 0.1667, 0.1081], ["N", 0.1667, 0.6667, 0.1215], ["N", 0.3333, 1.0, 0.1215], ["N", 0.1667, 0.1667, 0.1215], ["N", 0.3333, 0.5, 0.1215], ["N", 0.5, 0.8333, 0.1215], ["N", 0.5, 0.3333, 0.1215], ["N", 0.6667, 0.6667, 0.1215], ["N", 0.8333, 1.0, 0.1215], ["N", 0.6667, 0.1667, 0.1215], ["N", 0.8333, 0.5, 0.1215], ["N", 0.0, 0.8333, 0.1215], ["N", 1.0, 0.3333, 0.1215], ["Ga", 0.1667, 0.6667, 0.1622], ["Ga", 0.3333, 1.0, 0.1622], ["Ga", 0.1667, 0.1667, 0.1622], ["Ga", 0.3333, 0.5, 0.1622], ["Ga", 0.5, 0.8333, 0.1622], ["Ga", 0.5, 0.3333, 0.1622], ["Ga", 0.6667, 0.6667, 0.1622], ["Ga", 0.8333, 1.0, 0.1622], ["Ga", 0.6667, 0.1667, 0.1622], ["Ga", 0.8333, 0.5, 0.1622], ["Ga", 0.0, 0.8333, 0.1622], ["Ga", 1.0, 0.3333, 0.1622], ["N", 0.0, 0.5, 0.1755], ["N", 0.1667, 0.8333, 0.1755], ["N", 0.0, 0.0, 0.1755], ["N", 0.1667, 0.3333, 0.1755], ["N", 0.3333, 0.6667, 0.1755], ["N", 0.3333, 0.1667, 0.1755], ["N", 0.5, 0.5, 0.1755], ["N", 0.6667, 0.8333, 0.1755], ["N", 0.5, 0.0, 0.1755], ["N", 0.6667, 0.3333, 0.1755], ["N", 0.8333, 0.6667, 0.1755], ["N", 0.8333, 0.1667, 0.1755], ["Ga", 0.0, 0.5, 0.2163], ["Ga", 0.1667, 0.8333, 0.2163], ["Ga", 0.0, 0.0, 0.2163], ["Ga", 0.1667, 0.3333, 0.2163], ["Ga", 0.3333, 0.6667, 0.2163], ["Ga", 0.3333, 0.1667, 0.2163], ["Ga", 0.5, 0.5, 0.2163], ["Ga", 0.6667, 0.8333, 0.2163], ["Ga", 0.5, 0.0, 0.2163], ["Ga", 0.6667, 0.3333, 0.2163], ["Ga", 0.8333, 0.6667, 0.2163], ["Ga", 0.8333, 0.1667, 0.2163], ["N", 0.1667, 0.6667, 0.2296], ["N", 0.3333, 1.0, 0.2296], ["N", 0.1667, 0.1667, 0.2296], ["N", 0.3333, 0.5, 0.2296], ["N", 0.5, 0.8333, 0.2296], ["N", 0.5, 0.3333, 0.2296], ["N", 0.6667, 0.6667, 0.2296], ["N", 0.8333, 1.0, 0.2296], ["N", 0.6667, 0.1667, 0.2296], ["N", 0.8333, 0.5, 0.2296], ["N", 0.0, 0.8333, 0.2296], ["N", 1.0, 0.3333, 0.2296], ["H", 0.3333, 1.0, 0.2508], ["H", 0.1667, 0.1667, 0.2508], ["H", 0.3333, 0.5, 0.2508], ["H", 0.5, 0.8333, 0.2508], ["H", 0.6667, 0.6667, 0.2508], ["H", 0.6667, 0.1667, 0.2508], ["H", 0.8333, 0.5, 0.2508], ["H", 0.0, 0.8333, 0.2508], ["H", 1.0, 0.3333, 0.2508], ["Tb", 0.5801, 0.8611, 0.9251], ["O", 0.9627, 0.9543, 0.6223], ["O", 0.0263, 0.2545, 0.9124], ["O", 0.3335, 0.1909, 0.8497], ["O", 0.4149, 0.1301, 0.9091], ["O", 0.6157, 0.3336, 0.8628], ["Tb", 0.1659, 0.6645, 0.6491], ["Ge", 0.945, 0.2741, 0.6506], ["O", 0.4512, 0.641, 0.9292], ["Ge", 0.4856, 0.5073, 0.9286], ["Ge", 0.4701, 0.1821, 0.7367], ["O", 0.5151, 0.7492, 0.7459], ["O", 0.618, 0.6752, 0.7958], ["O", 0.6603, 0.4302, 0.6654], ["O", 0.4668, 0.018, 0.8631], ["O", 0.8202, 0.8098, 0.7324], ["O", 0.9133, 0.2864, 0.7183], ["Ge", 0.5216, 0.4185, 0.6881], ["Ge", 0.1273, 0.8259, 0.7462], ["O", 0.9845, 0.0045, 0.9637], ["Ge", 0.8424, 0.8382, 0.946], ["O", 0.6088, 0.5765, 0.7039], ["Ge", 0.7042, 0.1979, 0.9474], ["Ge", 0.7082, 0.9428, 0.8534], ["Ge", 0.8177, 0.8244, 0.6385], ["O", 0.7351, 0.003, 0.7009], ["O", 0.9034, 0.8029, 0.9136], ["Tb", 0.6226, 0.7855, 0.7073], ["O", 0.6145, 0.8604, 0.8819], ["O", 0.6041, 0.5513, 0.9007], ["O", 0.1884, 0.0804, 0.6729], ["Ge", 0.7266, 0.6189, 0.8102], ["O", 0.5324, 0.4787, 0.9615], ["O", 0.0738, 0.4455, 0.6477], ["O", 0.3788, 0.8555, 0.911], ["Ge", 0.6519, 0.2693, 0.6549], ["O", 0.1712, 0.2727, 0.6247], ["Ge", 0.252, 0.737, 0.9353], ["O", 0.8601, 0.1724, 0.6217], ["O", 0.7656, 0.4416, 0.7187], ["O", 0.4685, 0.701, 0.671], ["O", 0.3764, 0.3732, 0.6663], ["O", 0.7992, 0.7883, 0.6727], ["O", 0.5714, 0.0294, 0.9576], ["O", 0.141, 0.2814, 0.8569], ["O", 0.7595, 0.4973, 0.7928], ["O", 0.0969, 0.9519, 0.7605], ["Ge", 0.9656, 0.1306, 0.9414], ["Ge", 0.4788, 0.641, 0.7734], ["Ge", 0.3133, 0.1808, 0.9287], ["O", 0.3303, 0.1441, 0.9626], ["O", 0.66, 0.8142, 0.6229], ["O", 0.2242, 0.8562, 0.6201], ["Ge", 0.7946, 0.3208, 0.735], ["O", 0.5099, 0.3942, 0.8121], ["Ge", 0.9919, 0.2455, 0.8751], ["O", 0.8619, 0.71, 0.9636], ["O", 0.3233, 0.1405, 0.6233], ["O", 0.1375, 0.0626, 0.9188], ["O", 0.1288, 0.5289, 0.9718], ["O", 0.3392, 0.6312, 0.7934], ["O", 0.4969, 0.5307, 0.6221], ["O", 0.3462, 0.6774, 0.6208], ["O", 0.8329, 0.5233, 0.8932], ["Ge", 0.8531, 0.383, 0.9013], ["O", 0.9489, 0.6219, 0.6666], ["O", 0.7268, 0.3692, 0.6217], ["Ge", 0.9232, 0.5447, 0.7787], ["O", 0.1417, 0.8089, 0.9406], ["O", 0.898, 0.7596, 0.802], ["O", 0.6849, 0.8156, 0.9621], ["O", 0.3555, 0.7784, 0.9651], ["Ge", 0.2472, 0.7197, 0.792], ["O", 0.0753, 0.016, 0.8295], ["Ge", 0.4756, 0.9838, 0.8279], ["O", 0.517, 0.0326, 0.62], ["Ge", 0.2379, 0.9802, 0.6932], ["O", 0.1183, 0.2963, 0.9586], ["O", 0.6107, 0.9497, 0.8246], ["O", 0.2265, 0.2701, 0.801], ["Tb", 0.8456, 0.6528, 0.7066], ["O", 0.0955, 0.8301, 0.709], ["O", 0.2927, 0.8963, 0.6687], ["Ge", 0.501, 0.2644, 0.8351], ["O", 0.8478, 0.176, 0.9624], ["O", 0.9259, 0.4139, 0.9351], ["O", 0.9697, 0.6603, 0.7492], ["O", 0.397, 0.2003, 0.7672], ["O", 0.6793, 0.3239, 0.9623], ["O", 0.4177, 0.4672, 0.7615], ["Ge", 0.9192, 0.9214, 0.8116], ["O", 0.717, 0.2095, 0.9107], ["Ge", 0.3555, 0.9759, 0.8905], ["Ge", 0.2558, 0.2223, 0.6487], ["O", 0.8003, 0.6626, 0.6207], ["O", 0.0704, 0.611, 0.8002], ["O", 0.7952, 0.269, 0.6678], ["O", 0.3434, 0.3433, 0.9183], ["O", 0.01, 0.0985, 0.727], ["O", 0.8453, 0.1138, 0.8601], ["O", 0.5227, 0.1482, 0.8139], ["O", 0.4831, 0.1475, 0.6632], ["Ge", 0.9027, 0.1338, 0.7054], ["O", 0.9946, 0.5889, 0.6154], ["O", 0.6224, 0.1748, 0.74], ["O", 0.9623, 0.3864, 0.8746], ["O", 0.8299, 0.983, 0.9243], ["O", 0.7193, 0.6071, 0.8465], ["O", 0.3362, 0.0182, 0.7237], ["Ge", 0.4853, 0.667, 0.6375], ["O", 0.996, 0.1843, 0.6733], ["O", 0.4509, 0.2809, 0.711], ["O", 0.1744, 0.8847, 0.884], ["O", 0.1883, 0.5751, 0.9181], ["O", 0.258, 0.7979, 0.759], ["O", 0.8969, 0.0013, 0.7819], ["Ge", 0.9443, 0.9577, 0.75], ["Ge", 0.0916, 0.4317, 0.9404], ["Ge", 0.0821, 0.8809, 0.914], ["O", 0.3128, 0.8549, 0.8164], ["Ge", 0.8465, 0.5463, 0.6376], ["O", 0.7929, 0.8673, 0.8371], ["Ge", 0.1913, 0.1913, 0.834], ["Ge", 0.6862, 0.5059, 0.8758], ["O", 0.8869, 0.3824, 0.7665], ["Ge", 0.3871, 0.3343, 0.7841], ["Ge", 0.3686, 0.0076, 0.6378]]}, "structure_after_r2scan": {"lattice_angstrom": [[9.567, 5.524, 0.0], [-9.567, 5.524, 0.0], [0.0, 0.0, 48.033]], "sites_fractional": [["Ga", 0.0018, 0.507, 0.5824], ["Ga", 0.1722, 0.8354, 0.5842], ["Ga", 0.9961, 0.9963, 0.5853], ["Ga", 0.1691, 0.3271, 0.5879], ["Ga", 0.333, 0.6658, 0.5823], ["Ga", 0.3309, 0.164, 0.5841], ["Ga", 0.5013, 0.5057, 0.5849], ["Ga", 0.6672, 0.836, 0.583], ["Ga", 0.5025, 0.0024, 0.5832], ["Ga", 0.6709, 0.3354, 0.5834], ["Ga", 0.8339, 0.6688, 0.5814], ["Ga", 0.839, 0.1715, 0.5853], ["N", 0.1705, 0.6701, 0.5696], ["N", 0.3364, 0.0036, 0.5698], ["N", 0.1637, 0.1618, 0.5714], ["N", 0.3302, 0.495, 0.5713], ["N", 0.5015, 0.8348, 0.5704], ["N", 0.5007, 0.3352, 0.5729], ["N", 0.6671, 0.6695, 0.5698], ["N", 0.8336, 0.0022, 0.5709], ["N", 0.6719, 0.1703, 0.5709], ["N", 0.8313, 0.5009, 0.5692], ["N", 0.0038, 0.8339, 0.5709], ["N", 0.0078, 0.3395, 0.5725], ["Ga", 0.1674, 0.6677, 0.5295], ["Ga", 0.3336, 0.0005, 0.5298], ["Ga", 0.1659, 0.1661, 0.5306], ["Ga", 0.3319, 0.4981, 0.5306], ["Ga", 0.5004, 0.8338, 0.5298], ["Ga", 0.5, 0.3337, 0.5308], ["Ga", 0.6661, 0.6669, 0.5296], ["Ga", 0.8336, 0.0005, 0.5303], ["Ga", 0.6679, 0.1672, 0.5302], ["Ga", 0.8329, 0.5, 0.5292], ["Ga", 0.0014, 0.8343, 0.5302], ["Ga", 0.002, 0.3341, 0.531], ["N", 0.0, 0.5, 0.5167], ["N", 0.1667, 0.8333, 0.5167], ["N", 0.0, 0.0, 0.5167], ["N", 0.1667, 0.3333, 0.5167], ["N", 0.3333, 0.6667, 0.5167], ["N", 0.3333, 0.1667, 0.5167], ["N", 0.5, 0.5, 0.5167], ["N", 0.6667, 0.8333, 0.5167], ["N", 0.5, 0.0, 0.5167], ["N", 0.6667, 0.3333, 0.5167], ["N", 0.8333, 0.6667, 0.5167], ["N", 0.8333, 0.1667, 0.5167], ["Ga", 0.0, 0.5, 0.476], ["Ga", 0.1667, 0.8333, 0.476], ["Ga", 0.0, 0.0, 0.476], ["Ga", 0.1667, 0.3333, 0.476], ["Ga", 0.3333, 0.6667, 0.476], ["Ga", 0.3333, 0.1667, 0.476], ["Ga", 0.5, 0.5, 0.476], ["Ga", 0.6667, 0.8333, 0.476], ["Ga", 0.5, 0.0, 0.476], ["Ga", 0.6667, 0.3333, 0.476], ["Ga", 0.8333, 0.6667, 0.476], ["Ga", 0.8333, 0.1667, 0.476], ["N", 0.1667, 0.6667, 0.4627], ["N", 0.3333, 1.0, 0.4627], ["N", 0.1667, 0.1667, 0.4627], ["N", 0.3333, 0.5, 0.4627], ["N", 0.5, 0.8333, 0.4627], ["N", 0.5, 0.3333, 0.4627], ["N", 0.6667, 0.6667, 0.4627], ["N", 0.8333, 1.0, 0.4627], ["N", 0.6667, 0.1667, 0.4627], ["N", 0.8333, 0.5, 0.4627], ["N", 0.0, 0.8333, 0.4627], ["N", 1.0, 0.3333, 0.4627], ["Ga", 0.1667, 0.6667, 0.4219], ["Ga", 0.3333, 1.0, 0.4219], ["Ga", 0.1667, 0.1667, 0.4219], ["Ga", 0.3333, 0.5, 0.4219], ["Ga", 0.5, 0.8333, 0.4219], ["Ga", 0.5, 0.3333, 0.4219], ["Ga", 0.6667, 0.6667, 0.4219], ["Ga", 0.8333, 1.0, 0.4219], ["Ga", 0.6667, 0.1667, 0.4219], ["Ga", 0.8333, 0.5, 0.4219], ["Ga", 0.0, 0.8333, 0.4219], ["Ga", 1.0, 0.3333, 0.4219], ["N", 0.0, 0.5, 0.4086], ["N", 0.1667, 0.8333, 0.4086], ["N", 0.0, 0.0, 0.4086], ["N", 0.1667, 0.3333, 0.4086], ["N", 0.3333, 0.6667, 0.4086], ["N", 0.3333, 0.1667, 0.4086], ["N", 0.5, 0.5, 0.4086], ["N", 0.6667, 0.8333, 0.4086], ["N", 0.5, 0.0, 0.4086], ["N", 0.6667, 0.3333, 0.4086], ["N", 0.8333, 0.6667, 0.4086], ["N", 0.8333, 0.1667, 0.4086], ["Ga", 0.0, 0.5, 0.3679], ["Ga", 0.1667, 0.8333, 0.3679], ["Ga", 0.0, 0.0, 0.3679], ["Ga", 0.1667, 0.3333, 0.3679], ["Ga", 0.3333, 0.6667, 0.3679], ["Ga", 0.3333, 0.1667, 0.3679], ["Ga", 0.5, 0.5, 0.3679], ["Ga", 0.6667, 0.8333, 0.3679], ["Ga", 0.5, 0.0, 0.3679], ["Ga", 0.6667, 0.3333, 0.3679], ["Ga", 0.8333, 0.6667, 0.3679], ["Ga", 0.8333, 0.1667, 0.3679], ["N", 0.1667, 0.6667, 0.3545], ["N", 0.3333, 1.0, 0.3545], ["N", 0.1667, 0.1667, 0.3545], ["N", 0.3333, 0.5, 0.3545], ["N", 0.5, 0.8333, 0.3545], ["N", 0.5, 0.3333, 0.3545], ["N", 0.6667, 0.6667, 0.3545], ["N", 0.8333, 1.0, 0.3545], ["N", 0.6667, 0.1667, 0.3545], ["N", 0.8333, 0.5, 0.3545], ["N", 0.0, 0.8333, 0.3545], ["N", 1.0, 0.3333, 0.3545], ["H", 0.3333, 1.0, 0.3333], ["H", 0.1667, 0.1667, 0.3333], ["H", 0.3333, 0.5, 0.3333], ["H", 0.5, 0.8333, 0.3333], ["H", 0.6667, 0.6667, 0.3333], ["H", 0.6667, 0.1667, 0.3333], ["H", 0.8333, 0.5, 0.3333], ["H", 0.0, 0.8333, 0.3333], ["H", 1.0, 0.3333, 0.3333], ["Ga", 0.0044, 0.4991, 0.0027], ["Ga", 0.1774, 0.8323, 0.0008], ["Ga", 0.0014, 0.9998, 0.0018], ["Ga", 0.1578, 0.3319, 0.9982], ["Ga", 0.3149, 0.6646, 0.9973], ["Ga", 0.3332, 0.1706, 0.0], ["Ga", 0.5001, 0.4998, 0.9988], ["Ga", 0.6625, 0.8255, 0.0], ["Ga", 0.5014, 0.9962, 0.9972], ["Ga", 0.6634, 0.3319, 0.0009], ["Ga", 0.834, 0.6688, 0.9993], ["Ga", 0.8311, 0.1619, 0.0025], ["N", 0.1621, 0.6669, 0.0169], ["N", 0.3391, 0.0042, 0.0121], ["N", 0.1646, 0.17, 0.0133], ["N", 0.3286, 0.5003, 0.0102], ["N", 0.4951, 0.8275, 0.0115], ["N", 0.4984, 0.334, 0.0138], ["N", 0.6656, 0.6629, 0.014], ["N", 0.8297, 0.994, 0.0139], ["N", 0.6643, 0.1627, 0.0137], ["N", 0.8347, 0.5005, 0.0121], ["N", 0.0081, 0.8354, 0.0127], ["N", 0.9954, 0.3274, 0.0148], ["Ga", 0.1669, 0.6672, 0.0557], ["Ga", 0.3349, 0.0008, 0.0534], ["Ga", 0.1666, 0.168, 0.0539], ["Ga", 0.3327, 0.5005, 0.0525], ["Ga", 0.4991, 0.8327, 0.0528], ["Ga", 0.4996, 0.3337, 0.054], ["Ga", 0.6662, 0.6659, 0.054], ["Ga", 0.8323, 0.9988, 0.0543], ["Ga", 0.6656, 0.1656, 0.054], ["Ga", 0.8337, 0.5006, 0.0535], ["Ga", 0.0016, 0.8333, 0.0537], ["Ga", 0.0001, 0.3324, 0.0547], ["N", 0.0, 0.5, 0.0674], ["N", 0.1667, 0.8333, 0.0674], ["N", 0.0, 0.0, 0.0674], ["N", 0.1667, 0.3333, 0.0674], ["N", 0.3333, 0.6667, 0.0674], ["N", 0.3333, 0.1667, 0.0674], ["N", 0.5, 0.5, 0.0674], ["N", 0.6667, 0.8333, 0.0674], ["N", 0.5, 0.0, 0.0674], ["N", 0.6667, 0.3333, 0.0674], ["N", 0.8333, 0.6667, 0.0674], ["N", 0.8333, 0.1667, 0.0674], ["Ga", 0.0, 0.5, 0.1081], ["Ga", 0.1667, 0.8333, 0.1081], ["Ga", 0.0, 0.0, 0.1081], ["Ga", 0.1667, 0.3333, 0.1081], ["Ga", 0.3333, 0.6667, 0.1081], ["Ga", 0.3333, 0.1667, 0.1081], ["Ga", 0.5, 0.5, 0.1081], ["Ga", 0.6667, 0.8333, 0.1081], ["Ga", 0.5, 0.0, 0.1081], ["Ga", 0.6667, 0.3333, 0.1081], ["Ga", 0.8333, 0.6667, 0.1081], ["Ga", 0.8333, 0.1667, 0.1081], ["N", 0.1667, 0.6667, 0.1215], ["N", 0.3333, 1.0, 0.1215], ["N", 0.1667, 0.1667, 0.1215], ["N", 0.3333, 0.5, 0.1215], ["N", 0.5, 0.8333, 0.1215], ["N", 0.5, 0.3333, 0.1215], ["N", 0.6667, 0.6667, 0.1215], ["N", 0.8333, 1.0, 0.1215], ["N", 0.6667, 0.1667, 0.1215], ["N", 0.8333, 0.5, 0.1215], ["N", 0.0, 0.8333, 0.1215], ["N", 1.0, 0.3333, 0.1215], ["Ga", 0.1667, 0.6667, 0.1622], ["Ga", 0.3333, 1.0, 0.1622], ["Ga", 0.1667, 0.1667, 0.1622], ["Ga", 0.3333, 0.5, 0.1622], ["Ga", 0.5, 0.8333, 0.1622], ["Ga", 0.5, 0.3333, 0.1622], ["Ga", 0.6667, 0.6667, 0.1622], ["Ga", 0.8333, 1.0, 0.1622], ["Ga", 0.6667, 0.1667, 0.1622], ["Ga", 0.8333, 0.5, 0.1622], ["Ga", 0.0, 0.8333, 0.1622], ["Ga", 1.0, 0.3333, 0.1622], ["N", 0.0, 0.5, 0.1755], ["N", 0.1667, 0.8333, 0.1755], ["N", 0.0, 0.0, 0.1755], ["N", 0.1667, 0.3333, 0.1755], ["N", 0.3333, 0.6667, 0.1755], ["N", 0.3333, 0.1667, 0.1755], ["N", 0.5, 0.5, 0.1755], ["N", 0.6667, 0.8333, 0.1755], ["N", 0.5, 0.0, 0.1755], ["N", 0.6667, 0.3333, 0.1755], ["N", 0.8333, 0.6667, 0.1755], ["N", 0.8333, 0.1667, 0.1755], ["Ga", 0.0, 0.5, 0.2163], ["Ga", 0.1667, 0.8333, 0.2163], ["Ga", 0.0, 0.0, 0.2163], ["Ga", 0.1667, 0.3333, 0.2163], ["Ga", 0.3333, 0.6667, 0.2163], ["Ga", 0.3333, 0.1667, 0.2163], ["Ga", 0.5, 0.5, 0.2163], ["Ga", 0.6667, 0.8333, 0.2163], ["Ga", 0.5, 0.0, 0.2163], ["Ga", 0.6667, 0.3333, 0.2163], ["Ga", 0.8333, 0.6667, 0.2163], ["Ga", 0.8333, 0.1667, 0.2163], ["N", 0.1667, 0.6667, 0.2296], ["N", 0.3333, 1.0, 0.2296], ["N", 0.1667, 0.1667, 0.2296], ["N", 0.3333, 0.5, 0.2296], ["N", 0.5, 0.8333, 0.2296], ["N", 0.5, 0.3333, 0.2296], ["N", 0.6667, 0.6667, 0.2296], ["N", 0.8333, 1.0, 0.2296], ["N", 0.6667, 0.1667, 0.2296], ["N", 0.8333, 0.5, 0.2296], ["N", 0.0, 0.8333, 0.2296], ["N", 1.0, 0.3333, 0.2296], ["H", 0.3333, 1.0, 0.2508], ["H", 0.1667, 0.1667, 0.2508], ["H", 0.3333, 0.5, 0.2508], ["H", 0.5, 0.8333, 0.2508], ["H", 0.6667, 0.6667, 0.2508], ["H", 0.6667, 0.1667, 0.2508], ["H", 0.8333, 0.5, 0.2508], ["H", 0.0, 0.8333, 0.2508], ["H", 1.0, 0.3333, 0.2508], ["Tb", 0.5672, 0.8627, 0.9245], ["O", 0.9603, 0.9557, 0.6227], ["O", 0.0102, 0.2697, 0.9124], ["O", 0.3029, 0.2074, 0.8534], ["O", 0.3911, 0.1351, 0.9122], ["O", 0.5766, 0.3499, 0.869], ["Tb", 0.1693, 0.6639, 0.651], ["Ge", 0.9397, 0.2736, 0.6515], ["O", 0.4148, 0.6465, 0.9378], ["Ge", 0.4608, 0.5206, 0.9319], ["Ge", 0.4586, 0.1876, 0.7388], ["O", 0.5056, 0.756, 0.7476], ["O", 0.6107, 0.6822, 0.7971], ["O", 0.6548, 0.4315, 0.6676], ["O", 0.4538, 0.0312, 0.8659], ["O", 0.8088, 0.81, 0.7333], ["O", 0.8993, 0.2859, 0.7213], ["Ge", 0.5139, 0.4185, 0.6892], ["Ge", 0.1135, 0.8282, 0.7482], ["O", 0.9681, 0.9979, 0.9633], ["Ge", 0.8281, 0.835, 0.946], ["O", 0.5993, 0.5772, 0.7049], ["Ge", 0.6893, 0.1873, 0.9491], ["Ge", 0.6858, 0.9559, 0.8536], ["Ge", 0.8156, 0.8245, 0.6389], ["O", 0.7227, 0.005, 0.7027], ["O", 0.8837, 0.8072, 0.9121], ["Tb", 0.6101, 0.7856, 0.7087], ["O", 0.5853, 0.8644, 0.8808], ["O", 0.5823, 0.5898, 0.9038], ["O", 0.1828, 0.0796, 0.6734], ["Ge", 0.7178, 0.6308, 0.8138], ["O", 0.5141, 0.4751, 0.9619], ["O", 0.073, 0.4436, 0.6495], ["O", 0.361, 0.8629, 0.9133], ["Ge", 0.6483, 0.2745, 0.6561], ["O", 0.1674, 0.2714, 0.6251], ["Ge", 0.2239, 0.7473, 0.9362], ["O", 0.8562, 0.1739, 0.6223], ["O", 0.751, 0.4403, 0.7213], ["O", 0.4576, 0.6999, 0.6709], ["O", 0.3704, 0.3727, 0.6667], ["O", 0.7926, 0.7878, 0.673], ["O", 0.5576, 0.0159, 0.9587], ["O", 0.1152, 0.3102, 0.8556], ["O", 0.7517, 0.5073, 0.7976], ["O", 0.0818, 0.9535, 0.7622], ["Ge", 0.9619, 0.1305, 0.9398], ["Ge", 0.4693, 0.6517, 0.7758], ["Ge", 0.2919, 0.1945, 0.9297], ["O", 0.291, 0.1502, 0.9636], ["O", 0.6573, 0.8135, 0.6231], ["O", 0.2187, 0.8546, 0.6214], ["Ge", 0.7814, 0.3215, 0.7381], ["O", 0.4893, 0.4094, 0.8154], ["Ge", 0.9675, 0.2657, 0.8753], ["O", 0.8457, 0.7038, 0.9626], ["O", 0.32, 0.1397, 0.6238], ["O", 0.1125, 0.0814, 0.9181], ["O", 0.1232, 0.5198, 0.9726], ["O", 0.3388, 0.653, 0.7972], ["O", 0.4959, 0.531, 0.6224], ["O", 0.3426, 0.6753, 0.6206], ["O", 0.7876, 0.5219, 0.9016], ["Ge", 0.8213, 0.3868, 0.9053], ["O", 0.947, 0.6221, 0.6675], ["O", 0.7216, 0.3729, 0.6227], ["Ge", 0.9107, 0.5496, 0.7816], ["O", 0.1214, 0.8292, 0.9385], ["O", 0.8889, 0.7724, 0.8063], ["O", 0.67, 0.8096, 0.9615], ["O", 0.2892, 0.791, 0.9706], ["Ge", 0.2372, 0.7314, 0.7948], ["O", 0.0429, 0.0349, 0.8341], ["Ge", 0.4559, 0.0021, 0.8301], ["O", 0.5097, 0.0265, 0.6207], ["Ge", 0.2311, 0.9814, 0.6948], ["O", 0.1052, 0.2916, 0.9579], ["O", 0.5952, 0.976, 0.8251], ["O", 0.2081, 0.2729, 0.8017], ["Tb", 0.8361, 0.6514, 0.7075], ["O", 0.0872, 0.8316, 0.7106], ["O", 0.2885, 0.8988, 0.6705], ["Ge", 0.4723, 0.2815, 0.8398], ["O", 0.8372, 0.1733, 0.9627], ["O", 0.9056, 0.416, 0.9381], ["O", 0.9563, 0.6626, 0.7516], ["O", 0.389, 0.2136, 0.769], ["O", 0.6491, 0.3042, 0.9636], ["O", 0.4006, 0.4769, 0.7639], ["Ge", 0.8988, 0.9319, 0.8134], ["O", 0.6959, 0.2069, 0.9126], ["Ge", 0.3393, 0.9851, 0.8927], ["Ge", 0.2522, 0.2213, 0.6491], ["O", 0.8034, 0.6647, 0.6211], ["O", 0.0608, 0.6166, 0.8026], ["O", 0.7927, 0.2743, 0.6684], ["O", 0.3289, 0.3583, 0.9181], ["O", 0.998, 0.1003, 0.7284], ["O", 0.8249, 0.1221, 0.8624], ["O", 0.4968, 0.1681, 0.8185], ["O", 0.4801, 0.1487, 0.6636], ["Ge", 0.8902, 0.1361, 0.7071], ["O", 0.9975, 0.5855, 0.6162], ["O", 0.6087, 0.1774, 0.7436], ["O", 0.925, 0.3982, 0.8768], ["O", 0.8156, 0.9877, 0.9242], ["O", 0.7111, 0.6207, 0.8503], ["O", 0.3258, 0.0222, 0.7258], ["Ge", 0.4819, 0.6664, 0.6376], ["O", 0.984, 0.1827, 0.6751], ["O", 0.4383, 0.28, 0.7118], ["O", 0.1614, 0.9032, 0.883], ["O", 0.1606, 0.5857, 0.9191], ["O", 0.2458, 0.8041, 0.7614], ["O", 0.8793, 0.0039, 0.7824], ["Ge", 0.9301, 0.9588, 0.7511], ["Ge", 0.073, 0.4311, 0.9401], ["Ge", 0.0625, 0.8985, 0.9118], ["O", 0.2948, 0.8698, 0.8186], ["Ge", 0.8511, 0.5491, 0.6377], ["O", 0.763, 0.8741, 0.8369], ["Ge", 0.166, 0.2096, 0.8356], ["Ge", 0.6595, 0.5251, 0.8807], ["O", 0.8717, 0.386, 0.7697], ["Ge", 0.3733, 0.3437, 0.7862], ["Ge", 0.3641, 0.0069, 0.639]]}, "definitions": "The barrier for holes is the channel's valence edge less the insulator's, and that for electrons is the insulator's conduction edge less the channel's. By our own rule, the glass's valence edge passes over one filled level for every 20 anions, which in oxides usually puts it 0.2 to 0.7 eV under the highest, and with nitrogen can put it further. Its conduction edge passes over up to as many empty levels that are spread over fewer than ten atoms.", "run_times": ["r²SCAN and HSE06 on the channel's crystal in our DFT code (4 atoms): 11 s on 16 vCPUs (Intel Xeon).", "melt, quench and vibrations of the glass with PET-MAD, 6 runs (112 atoms): 1,590 to 2,418 s each on 4 vCPUs (AMD EPYC, Intel Xeon).", "r²SCAN relaxation of the glass in our DFT code, 6 runs (112 atoms): 194 to 438 s each on 16 vCPUs (AMD EPYC, Intel Xeon).", "levels of the glass in our DFT code, once with HSE06 and twice with dielectric-dependent PBE0, 6 runs (112 atoms): 429 to 1,255 s each on 16 vCPUs (AMD EPYC, Intel Xeon).", "melt and quench of the insulator on the channel with PET-MAD, 10 runs (295 atoms): 761 to 1,491 s each on 16 vCPUs (AMD EPYC, Intel Xeon).", "r²SCAN relaxation of the stack in our DFT code, 10 runs (385 atoms): 508 to 1,031 s each on 16 vCPUs (AMD EPYC, Intel Xeon)."]}